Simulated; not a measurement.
{"formula": "MgCu3Si2", "space_group": "Immm", "property": "plasma frequency and Fermi velocity", "method": {"name": "r²SCAN", "program": "The DFT code and BoltzTraP2 26.3.1", "known_error": "In our tests on 28 metals, its plasma frequencies missed the measured ones by 13% in the median and were mostly too high, most of all in the magnets Fe and FeSn, at 1.7 and 2.6 times the measured."}, "notes": ["BoltzTraP2 interpolated the bands from 560 irreducible k-points. The sums over the Fermi surface are at 300 K, without spin–orbit coupling. The plasma frequency is Drude's, unscreened. All electrons are taken to have one mean free path λ, which isn't calculated. Correlations that make electrons heavier are left out."], "values": {"plasma_frequency_eV": 5.53, "rms_fermi_velocity_1e5_m_per_s": 7.71, "resistivity_times_mean_free_path_1e-16_ohm_m2": 12.8, "lowest_plasma_frequency_eV": 4.95, "highest_plasma_frequency_eV": 6.43, "resistivity_times_mean_free_path_along_best_axis_1e-16_ohm_m2": 9.62, "resistivity_times_mean_free_path_along_worst_axis_1e-16_ohm_m2": 15.5}, "structure": {"cell": {"a": 3.989, "b": 7.038, "c": 11.903}, "sites": [["Mg", "4i", 0, 0, 0.1326], ["Cu", "4g", 0, 0.3302, 0], ["Cu", "8l", 0, 0.1998, 0.3182], ["Si", "4h", 0, 0.3349, 0.5], ["Si", "4j", 0.5, 0, 0.314]], "relaxed_in": "r²SCAN", "starting_structure": "a calculated one from the Alexandria database"}, "ground_state": {"method": "r²SCAN", "program": "dft", "energy_above_hull_meV_per_atom": 97, "magnetic_order": "none"}, "notes_on_the_results": {"notes": ["The plasma frequency is 6.43 eV along a, 5.09 along c and 4.95 along b, with a root mean square of 5.53. On their own k-mesh, these sums have 0.27 states per eV and atom at the Fermi level.", "The resistivity times λ is 9.62 × 10⁻¹⁶ Ω m² along a, 15.3 along c and 15.5 along b, with a harmonic mean of 12.8."]}, "run_times": {"this_property": ["r²SCAN single point with band energies, 5 runs (12 atoms, 300 k-points): from 9 s (bands at 93 k-points) to 24 s (bands at 320 k-points) on 16 vCPUs, summing to 92 s.", "BoltzTraP2, band interpolation and Boltzmann transport, 3 runs (12 atoms, 6 bands): from 9 s (560 irreducible k-points) to 10 s (221 irreducible k-points) on 4 vCPUs (Intel Xeon), summing to 29 s.", "Together these used 26 vCPU-minutes."]}}